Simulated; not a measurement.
{"formula": "KScMo2O8", "space_group": "P-3m1", "property": "large polarons", "method": {"name": "r²SCAN, by Fröhlich's model and Feynman's solution of it, from the band masses, the Born charges and the vibrations at Γ", "program": "dft", "known_error": "In our tests on six simple semiconductors and halides, the electrons' coupling lay within 20% of the value that follows from measurements in five (listed by Devreese, arXiv:cond-mat/0004497) and was half of it in CuCl (whose measured phonon we took from memory), and holes, edges of d or f bands and compounds of Pb, Bi or Po weren't tested."}, "notes": ["Masses are in electron masses, at the polar phonons' energy from each band edge, and α is the Fröhlich coupling. The model leaves out short-range forces, which can trap a carrier whatever its α.", "The remaining notes are on the crystal's structure and ground state.", "In a wide-gap oxide of Ti, V, Nb, Ta, Mo or W, the gap in r²SCAN is typically 0 to 15% below the measured edge of absorption, by our tests."], "values": {"electron_frohlich_coupling": 3.7, "electron_polaron_binding_meV": 239, "electron_polaron_mass_m_e": 3.6, "hole_frohlich_coupling": null, "hole_polaron_binding_meV": null, "hole_polaron_mass_m_e": null, "mean_longitudinal_polar_phonon_meV": 61}, "structure": {"cell": {"a": 5.793, "c": 7.171}, "sites": [["K", "1a", 0, 0, 0], ["Sc", "1b", 0, 0, 0.5], ["Mo", "2d", "1/3", "2/3", 0.2441], ["O", "2d", "1/3", "2/3", 0.0042], ["O", "6i", 0.1652, 0.8348, 0.3232]], "relaxed_in": "r²SCAN", "starting_structure": "a calculated one from the Materials Project"}, "ground_state": {"method": "r²SCAN", "program": "dft", "energy_above_hull_meV_per_atom": 0, "magnetic_order": "none"}, "notes_on_the_results": {"notes": ["ε∞ is 3.13 and ε₀ is 8.34, and 1/ε∞ − 1/ε₀, as a mean over directions, is 0.197. The longitudinal polar modes that screen most lie between 34 and 120 meV. One mean stands for them only roughly.", "Electrons, at Γ: the conductivity mass is 1.3, and α uses ⟨√m⟩² = 1.4, over 2 bands. Summed over the polar modes, α is 3.70, and with a mean phonon of 61 meV the length √(ħ/2mω) is 6.6 Å. The polaron is bound by 239 meV, and its mass is 3.6. With the band's anisotropy, the coupling is taken to add to the polaron's mass as α = 4.20 would in a round band. The bands' mixing, which is left out, would make the polaron heavier. By direction and band, the masses run from about 0.77 to 4.9 or more, so one mass stands for them only roughly.", "Holes, at Γ: the conductivity mass is 3.3, and α uses ⟨√m⟩² = 4.2. Summed over the polar modes, α is 6.26, and with a mean phonon of 61 meV the length √(ħ/2mω) is 3.9 Å. The polaron is bound by 432 meV, and its mass is 150. With the band's anisotropy, the coupling is taken to add to the polaron's mass as α = 8.50 would in a round band. By direction and band, the masses run from about 2.1 to 19 or more, so one mass stands for them only roughly. The polaron's binding and mass are unsure, since so strongly coupled a carrier may well trap itself and hop, which a large polaron's model doesn't describe. None of these numbers for the holes counts as a value, since in r²SCAN another valley at M, or a flat stretch of the band, lies within 0.05 eV of their edge, and the model leaves that out."]}, "run_times": {"this_property": ["r²SCAN DFPT Γ-point phonons, permittivity and Born charges with their ground state (12 atoms, 4×4×4 k-mesh, further k-points of its own for the field's response): 20 s on 16 vCPUs (AMD EPYC).", "r²SCAN single point with band energies, 4 runs (12 atoms, 4×4×4 k-mesh): from 7 s (bands at 6 k-points) to 25 s (bands at 56 k-points) on 4 vCPUs (Intel Xeon), summing to 51 s.", "Together these used 8.7 vCPU-minutes."]}}